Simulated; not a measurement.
{"formula": "Na3Ag3CoCl8", "space_group": "R-3m", "property": "relaxed structure and formation energy", "method": {"name": "r²SCAN+U (U = 2.3 eV on Co)", "program": "dft", "known_error": "On oxides and halides with a U in our tests, it missed measured formation enthalpies by 0.03 eV per atom and volumes by 1% on average. Its competing phases and elements may have used any of our builds. Put on one zero, their energies agreed within 0.13 meV per atom in nine of ten, but about one magnetic run in fifty ended in another state."}, "notes": ["A learned potential took the relaxation's first steps, and DFT finished it. No distortion of lower symmetry was looked for, except any that an order of spins or orbitals brings, so the crystal may be unstable against one.", "The hull is built from a list of measured and predicted phases of these elements, in the same method. Most of those were relaxed by a learned potential and then loosely by DFT, which in a few left the potential's cell as it was.", "The energies of the metals with a U, and of O₂, F₂ and Cl₂, each have a shift that is fitted to measured formation enthalpies.", "A label such as Cl1 counts that element's sites, in the structure's order.", "The formation energy is relative to bcc Na, fcc Ag, Co's fitted energy and Cl₂'s fitted energy.", "Our list of phases has no other structure of this formula, so none was compared.", "Its gap is called direct or indirect in the zone of the magnetic cell, which is twice as large as the crystal's primitive cell and folds its bands.", "In our tests on five chlorides and bromides, the gap in r²SCAN with a U was up to 1.5 eV too narrow.", "r²SCAN+U can choose the wrong magnetic order, or give one to a crystal that really has none."], "caution": "Some of these results are doubtful; see the notes after them.", "structure": {"cell": {"a": 7.9, "c": 18.893}, "sites": [["Na", "9d", 0.5, 0, 0.5], ["Ag", "9e", 0.5, 0, 0], ["Co", "3b", 0, 0, 0.5], ["Cl", "6c", 0, 0, 0.25], ["Cl", "18h", 0.1492, 0.8508, 0.5753]], "relaxed_in": "r²SCAN+U (U = 2.3 eV on Co)", "before_relaxation": {"source": "a calculated one from the Alexandria database", "space_group": "R-3m", "cell": {"a": 7.996, "c": 19.056}, "sites": [["Na", "9d", 0.5, 0, 0.5], ["Ag", "9e", 0.5, 0, 0], ["Co", "3b", 0, 0, 0.5], ["Cl", "6c", 0, 0, 0.2499], ["Cl", "18h", 0.1465, 0.8535, 0.5747]]}}, "values": {"formation_energy_eV_per_atom": -1.29, "energy_above_hull_meV_per_atom": 12, "band_gap_eV": 2.59, "gap_is_direct": true, "least_direct_gap_eV": 2.59, "density_g_per_cm3": 3.59, "volume_Å3_per_atom": 22.69, "magnetic_order": "antiferromagnetic", "kind_of_order_is_decided_in_this_method": false, "net_moment_μB_per_formula_unit": 0.0, "dimensions_of_bonding": 3, "is_polar": false, "nearest_neighbours_Å": {"Co–Cl": 2.49, "Ag–Cl": 2.77, "Na–Cl": 2.77}, "neighbours": {"Na": "6 Cl (2 at 2.77 and 4 at 2.80 Å) [NaCl₆ octahedron, angles 78 to 102°]", "Ag": "6 Cl at 2.77 Å [AgCl₆ octahedron, angles 79 to 101°]", "Co": "6 Cl at 2.49 Å [CoCl₆ octahedron]", "Cl1": "3 Ag at 2.77 Å and 3 Na at 2.77 Å", "Cl2": "1 Co at 2.49 Å, 2 Ag at 2.77 Å and 2 Na at 2.80 Å"}, "shortest_distances_of_other_pairs_Å": {"Na–Ag": 3.89, "Ag–Co": 3.89, "Na–Na": 3.95, "Na–Co": 3.95, "Ag–Ag": 3.95}, "lowest_mixture_of_other_formulas": [{"formula": "AgCl", "space_group": "Fm-3m", "share_of_atoms": 0.4, "formation_energy_eV_per_atom": -0.63, "structure_is_from": "the Materials Project"}, {"formula": "NaCl", "space_group": "Fm-3m", "share_of_atoms": 0.4, "formation_energy_eV_per_atom": -2.086, "structure_is_from": "the Materials Project"}, {"formula": "CoCl2", "space_group": "R-3m", "share_of_atoms": 0.2, "formation_energy_eV_per_atom": -1.074, "structure_is_from": "the Materials Project"}], "energy_above_that_mixture_meV_per_atom": 12}, "notes_on_the_results": {"notes": ["Through its 6 Cl, Na shares edges with 4 Na, 4 Ag and 2 Co, and corners with 6 Ag. Through its 6 Cl, Ag shares edges with 4 Na, 4 Ag and 2 Co, and corners with 6 Na. Through its 6 Cl, Co shares edges with 6 Na and 6 Ag.", "The magnetic order is undecided, since the lowest states are too close to rank with confidence. The spins lie 7.8 Å or more apart and hardly couple, so they would be paramagnetic at all but the lowest temperatures.", "Occupations of the d shells' natural orbitals, out of 1 for each spin, with U = 2.3 eV on Co: Co, majority 1.00 × 5 and minority 1.00 × 2, 0.12 × 2, 0.03.", "The electrons with a U may settle in several states, and this is the lowest that a search found in this cell."]}, "run_times": {"relaxation_and_ground_state": ["The learned potential PET-OMat, first guess at the structure, which DFT may not use (15 atoms): 7 s on 4 vCPUs (AMD EPYC).", "r²SCAN+U single point, 9 runs: from 8 s (15 atoms, 3×3×3 k-mesh, light settings) to 32 s (30 atoms, 8 k-points, spin-polarised, light settings) on 4 vCPUs, summing to 2.7 min.", "r²SCAN+U single point, 5 runs (spin-polarised): from 11 s (15 atoms, 128 k-points) to 44 s (30 atoms, 64 k-points) on 16 vCPUs (Intel Xeon), summing to 96 s.", "r²SCAN+U search for the lowest filling of the orbitals, 2 runs (spin-polarised, light settings): 48 s (15 atoms, 2×2×2 k-mesh) and 50 s (30 atoms, 4 k-points) on 4 vCPUs (Intel Xeon).", "r²SCAN+U relaxation (15 atoms, 3×3×3 k-mesh, spin-polarised, 5 steps): 8 s on 16 vCPUs (AMD EPYC).", "r²SCAN+U single point with band energies, 2 runs (30 atoms, 64 k-points, spin-polarised): 52 s (bands at 11 k-points) and 1.7 min (bands at 66 k-points) on 16 vCPUs (Intel Xeon).", "Together these used 86 vCPU-minutes."]}}